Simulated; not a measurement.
{"molecule": "Ga(EtCp)Me", "what": "The cross section and rate for the ionisation of (ethylcyclopentadienyl)(methyl)gallium by electrons, with its polarisability, in the gas", "formula": "C8H12Ga", "ligands": {"EtCp": "ethylcyclopentadienyl", "Me": "methyl"}, "about": "Each species is calculated as one molecule in vacuum, in its lowest form found. Molecules are chosen to fill series, and some have never been made.", "series": ["The ions of M(EtCp)Me, in the gas", "The ions of GaMeX, in the gas", "The ions of Ga(EtCp)Meₙ, in the gas"], "method": {"structure": "The lowest form found of the neutral, a doublet, from starts that the learned potential OrbMol-v2 proposed. It was relaxed in ωB97X-D3(BJ), in PySCF.", "cross_section": "The binary-encounter-Bethe (BEB) model of Kim and Rudd (Phys. Rev. A 50, 3954), a formula with no fitted constant, on the binding and kinetic energies of Hartree–Fock orbitals from PySCF 2.15.1. Those are in def2-TZVP. The level with the largest share (96%) of the orbital that ωB97X-D3(BJ)'s ion lacks is moved to ωB97M-V's vertical ionisation energy, as is any that lies above that, and the others keep Hartree–Fock's energies, which are often too deep. The rates depend strongly on those levels, so they're rougher than the peak. It's the total over all the ions that a collision gives, but leaves out excitation followed by autoionisation. Orbitals of like energies are listed together. Atoms beyond Ne have that basis uncontracted, and SBKJC core potentials, after Huo and Kim (Chem. Phys. Lett. 319, 576). Ionisation from those cores is left out.", "on_G₀W₀'s_levels": "The same sum, on ωB97X-D3(BJ)'s orbitals in that basis, with their binding energies from PySCF's G₀W₀ (density-fitted, by analytic continuation), and with no level moved. Each estimates a band of the photoelectron spectrum, without spin–orbit coupling, though beyond about 20 eV a real band often breaks up into satellites. Levels that DFT puts deeper than 40 eV only keep DFT's energies, and are marked so. A level's make-up is Löwdin's, in the free atoms' orbitals. Each spin has levels of its own, which only roughly stand for the ion's multiplets.", "dipole_and_polarisability": "ωB97M-V without its VV10 term, in PySCF, with all electrons in x2c-TZVPPall and diffuse functions. The polarisability is the electronic part alone, from the dipole in small static fields."}, "checks_against_measurements": ["On 13 measured peak cross sections of main-group molecules (etchants, CO2 and halides of Si, Ga, Ge and Sn), BEB on Hartree–Fock's levels is off by a mean of 1.54 Å² (20.6%), and it misses the limits that were set beforehand (20% in values, 50% in their differences, and 85% of those with the right sign). Its mean signed error is -9.8%, and its largest is 3.71 Å². Its differences between related molecules are 38% off, and 10 of the 11 that are clearly not zero have the right sign. On those 13, BEB on G₀W₀'s levels is off by 22.7%, and misses the limits too. On 7 more (alcohols, oxides of nitrogen and C2H2), which are too few to judge, the two are off by 12.5% and 20.6%, or 16.1% and 19.5% with a rough value for SiMe4.", "The rates, and the cross sections away from the peak, aren't checked.", "On 240 measured photoelectron bands up to 20 eV, of 50 small closed-shell molecules with no metal (matched in order), G₀W₀ is off by a mean of 0.24 eV (1.6%) and at most 1.0 eV, which passes the limit of 3% that was set beforehand. On 58 measured first bands of closed shells, many with heavy atoms, G₀W₀ is off by a mean of 0.15 eV (1.3%) and at most 0.5 eV, which passes the limit of 3% that was set beforehand. Radicals' aren't checked.", "On 16 measured polarisabilities (of hydrides, halides, three metallocenes and OsO4), ωB97M-V is off by a mean of 0.31 Å³ (3.6%), which passes the limit of 6% that was set beforehand, as do its trends. It had no case like this one, so this counts as unchecked."], "vertical_ionisation_energy_eV": {"ωB97M-V": 6.72, "PBE0-D3(BJ)": 6.68, "r²SCAN-D4": 6.75, "B2GP-PLYP-D3(BJ)": 6.62}, "Hartree–Fock_orbitals_[binding_eV,kinetic_eV,electrons]": [[7.2, 30.9, 1, "moved to the ionisation energy"], [8.1, 32.1, 1], [8.8, 28.8, 3], [11.0, 26.6, 1], [12.4, 29.0, 1], [13.0, 32.1, 2], [13.3, 35.4, 2], [14.0, 33.1, 2], [14.4, 33.7, 4], [14.8, 26.4, 4], [14.8, 34.2, 2], [15.3, 28.2, 2], [16.6, 25.4, 4], [18.4, 29.8, 2], [19.6, 33.2, 2], [20.1, 34.9, 2], [23.0, 36.5, 2], [24.4, 35.5, 1], [25.1, 39.1, 1], [25.8, 42.3, 4], [28.6, 37.9, 2], [31.1, 290.7, 2], [31.4, 347.7, 8], [32.2, 105.3, 2], [122.6, 166.7, 6], [178.5, 88.6, 2], [305.5, 435.9, 16]], "BEB_cross_section_Å²": {"8 eV": 0.225, "10 eV": 1.14, "12 eV": 2.27, "15 eV": 4.24, "20 eV": 8.89, "30 eV": 15.7, "50 eV": 21.2, "70 eV": 22.3, "100 eV": 21.6, "200 eV": 17.1, "500 eV": 10.2, "1000 eV": 6.24}, "its_peak": {"eV": 72, "Å²": 22.3}, "BEB_rate_coefficient_for_Maxwellian_electrons_m³_per_s": {"kT = 2 eV": {"value": 1.3e-15, "with_the_methods'_highest_and_lowest_ionisation_energies": [1.3e-15, 1.4e-15]}, "kT = 3 eV": {"value": 7.2e-15, "with_the_methods'_highest_and_lowest_ionisation_energies": [7.2e-15, 7.4e-15]}, "kT = 5 eV": {"value": 3.7e-14, "with_the_methods'_highest_and_lowest_ionisation_energies": [3.6e-14, 3.7e-14]}, "kT = 10 eV": {"value": 1.7e-13, "with_the_methods'_highest_and_lowest_ionisation_energies": [1.7e-13, 1.7e-13]}}, "on_G₀W₀'s_levels": {"G₀W₀_levels_[binding_eV,kinetic_eV,electrons,make-up]": [[6.8, 33.6, 1, "35% Ga 4s, 33% C 2p"], [8.1, 34.4, 1, "87% C 2p"], [8.5, 32.1, 2, "84% C 2p"], [8.6, 31.2, 1, "87% C 2p"], [10.6, 28.5, 1, "66% C 2p"], [11.4, 30.2, 1, "73% C 2p"], [12.1, 34.2, 3, "64% C 2p, 34% H 1s"], [12.3, 36.5, 1, "73% C 2p, 25% H 1s"], [12.9, 34.4, 2, "78% C 2p"], [13.2, 34.8, 6, "72% C 2p, 25% H 1s"], [13.9, 26.9, 4, "60% C 2p, 36% H 1s"], [14.1, 29.9, 2, "70% C 2p, 20% H 1s"], [14.8, 25.4, 2, "73% C 2p"], [15.4, 26.4, 2, "62% C 2p, 32% H 1s"], [16.6, 31.2, 2, "65% C 2p, 21% H 1s"], [17.6, 34.1, 3, "52% C 2p, 24% H 1s"], [17.8, 35.7, 1, "53% C 2p, 22% C 2s"], [20.3, 37.9, 2, "38% C 2s, 30% C 2p"], [21.6, 48.1, 1, "48% C 2s, 37% H 1s"], [22.0, 53.5, 3, "51% C 2s, 21% C 2p"], [22.2, 44.7, 2, "51% C 2s, 26% C 2p"], [24.9, 125.6, 1, "42% C 2s, 29% Ga 3d"], [25.1, 171.8, 1, "43% Ga 3d, 33% C 2s"], [25.1, 299.6, 5, "83% Ga 3d"], [25.3, 346.4, 5, "97% Ga 3d"], [26.8, 43.2, 2, "62% C 2s, 23% C 2p"], [104.6, 165.6, 6, "100% Ga 3p", "DFT's"], [155.5, 87.9, 2, "99% Ga 3s", "DFT's"], [279.5, 435.5, 16, "99% C 1s", "DFT's"]], "BEB_cross_section_Å²": {"8 eV": 0.2, "10 eV": 1.15, "12 eV": 2.3, "15 eV": 5.03, "20 eV": 10.5, "30 eV": 18.1, "50 eV": 24.0, "70 eV": 25.0, "100 eV": 24.1, "200 eV": 19.1, "500 eV": 11.3, "1000 eV": 6.93}, "its_peak": {"eV": 70, "Å²": 25.0}, "BEB_rate_coefficient_for_Maxwellian_electrons_m³_per_s": {"kT = 2 eV": 1.4e-15, "kT = 3 eV": 8e-15, "kT = 5 eV": 4.2e-14, "kT = 10 eV": 1.9e-13}, "agreement": "Its first level, at 6.78 eV, is 1% above ωB97M-V's vertical ionisation energy. Its peak is 12% above that on Hartree–Fock's levels, and its rate at kT = 3 eV is 11% above theirs."}, "in_ωB97M-V": {"dipole_moment_D": 0.94, "mean_polarisability_Å³": 19.3}, "atoms_in_ωB97X-D3(BJ)_Å": "Ga 0.000 0.000 0.000; C -1.833 -0.684 1.277; C -1.525 0.695 1.488; C -2.383 1.874 1.109; C -3.385 2.234 2.211; C -0.289 0.736 2.202; C 0.091 -0.605 2.525; C -0.852 -1.474 1.959; H -2.725 -1.058 0.773; H -2.924 1.651 0.175; H -1.740 2.743 0.895; H -4.057 1.387 2.422; H -2.864 2.487 3.148; H -4.004 3.098 1.919; H 0.214 1.647 2.533; H 1.000 -0.897 3.052; H -0.811 -2.564 1.967; C -0.320 1.307 -1.525; H -1.357 1.193 -1.876; H -0.170 2.332 -1.151; H 0.376 1.108 -2.351", "run_times": ["ωB97X-D3(BJ) relaxations of a neutral species, with its vibrations, and its single points in four functionals and with spin–orbit coupling, and its ions at that structure, its Hartree–Fock orbitals and its dipole in small fields, in PySCF (21 atoms): 2,079 s on 8 vCPUs (AMD EPYC).", "ωB97X-D3(BJ) single points of a neutral and its cation, with the neutral's Hartree–Fock orbitals and G0W0 levels, in PySCF (21 atoms): 837 s on 8 vCPUs (AMD EPYC)."]}